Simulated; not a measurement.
{"formula": "BiMnVO5", "space_group": "P-1", "property": "band gap", "method": {"name": "HSE06, without phonons or spin–orbit coupling, but for the values that name the coupling", "program": "dft", "known_error": "In our tests on 44 magnetic insulators of 3d metals, HSE06 missed the measured gap, mostly an edge of absorption, by 0.7 eV on average, and was usually too wide."}, "notes": ["Whether the gap is direct is judged in the zone of the magnetic cell, which is twice as large as the crystal's primitive cell and folds its bands.", "Excitations within a partly filled d shell can absorb light far below this gap.", "That is with the moments along c, and is only an estimate, since a magnet's band edges may be other states in the two methods.", "The remaining notes are on the crystal's structure and ground state.", "r²SCAN+U can choose the wrong magnetic order, or give one to a crystal that really has none."], "structure": {"cell": {"a": 5.369, "b": 6.926, "c": 7.004, "alpha": 109.94, "beta": 107.82, "gamma": 96.52}, "sites": [["Bi", "2i", 0.0984, 0.2583, 0.0351], ["Mn", "2i", 0.3274, 0.8683, 0.7253], ["V", "2i", 0.3413, 0.3196, 0.6152], ["O", "2i", 0.0918, 0.2828, 0.3713], ["O", "2i", 0.2231, 0.1603, 0.7291], ["O", "2i", 0.2636, 0.9995, 0.0503], ["O", "2i", 0.3814, 0.7437, 0.4252], ["O", "2i", 0.4314, 0.5851, 0.7894]], "relaxed_in": "r²SCAN+U (U = 1.7 eV on Mn and 1 eV on V)", "starting_structure": "a calculated one from the Materials Project"}, "values": {"band_gap_eV": 3.08, "gap_type": "indirect", "least_direct_gap_eV": 3.14, "band_gap_with_spin_orbit_eV": 3.04, "sizes_of_the_largest_moments_within_atomic_spheres_μB": {"Mn": 4.18}}, "measured": ["Measured: band gap 1.8 eV (powder, diffuse reflectance)."], "ground_state": {"method": "r²SCAN+U", "program": "dft", "energy_above_hull_meV_per_atom": 0, "band_gap_eV": 2.14, "band_gap_with_spin_orbit_eV": 2.09, "magnetic_order": "antiferromagnetic"}, "notes_on_the_results": {"notes": ["The gap with spin–orbit coupling is HSE06's, less the 0.04 eV that the coupling takes from the gap in r²SCAN+U on this structure."]}, "run_times": {"this_property": ["HSE06 single point with band energies (32 atoms, 18 k-points, bands at 1 k-point, spin-polarised): 16 min on 16 vCPUs (AMD EPYC)."]}}